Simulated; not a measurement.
{"series": "Ta(CH3)Cl*, on the clean faces of conductors", "what_changes": "the face", "about": "These values are gathered from the members' own records, and the series may have further members that aren't given here. A pair of members is compared in the methods that have both. The methods disagree on it if two put it in opposite orders, each by more than any stated margin, and it's otherwise too close to tell if one is within that margin. Signs are counted likewise. A percentage is null where the mean size is within the margin. Agreement between methods doesn't show that they're right.", "quantities": [{"quantity": "the energy of Ta(solid) + CH4(g) + HCl(g) → Ta(CH3)Cl* + H2(g), in eV", "methods_and_checks": ["Plane-wave PAW DFT. rev-vdW-DF2 made the structures and vibrations, from starts that learned potentials proposed, and r²SCAN+rVV10, optB88-vdW and RPBE are single points on those structures. optB88-vdW is close kin to rev-vdW-DF2, so their agreement shows little, and RPBE has no dispersion, so it binds large fragments too weakly. A star marks what is adsorbed. Each fragment is alone in its cell on a clean face, where a film that grows is crowded and rough. Energies are electronic, with no zero-point energy unless they say so. Against 9 binding energies of H, O and small molecules on Ru, Rh and Ir, derived from measurements, the mean absolute error was 0.33 eV (29% of the mean size) in rev-vdW-DF2, 0.49 (43%) in r²SCAN+rVV10, 0.33 (29%) in optB88-vdW and 0.29 (25%) in RPBE. In rev-vdW-DF2, all of them were too strong. RPBE's error is mostly that of NH₃ and two alkanes, which it binds too weakly or not at all. In rev-vdW-DF2, 7 differences between them of over 0.2 eV (0.61 on average) were 25% off, and 100% had the right sign. So rev-vdW-DF2 missed our pass mark (0.2 eV and 25%, with differences under 50% off and 85% right in sign). Trends between faces are barely tested. No measured case had a halogen, a precursor or a large ligand, or was on Mo or a compound. In all 26 whole reactions that were checked against tabulated enthalpies (of metal halides, carbonyls and RuO₄), all four methods put the way from the gaseous precursor to the film too far uphill, by a mean 1.6 to 1.9 eV a molecule (47% to 57% of the mean size). Their spread doesn't show this error, and how it's shared among the steps is unknown."], "members": [{"member": "Al₃Ta(110)", "rev-vdW-DF2": -0.23, "r²SCAN+rVV10": -0.25, "optB88-vdW": -0.37, "RPBE": 0.19}, {"member": "TaSi₂(10-12)", "rev-vdW-DF2": -1.19, "r²SCAN+rVV10": -1.41, "optB88-vdW": -1.21, "RPBE": -0.65}, {"member": "ε-TaN(10-11)", "rev-vdW-DF2": -1.77, "r²SCAN+rVV10": -1.91, "optB88-vdW": -1.88, "RPBE": -1.02}], "agreement": {"margin": 0.05, "all methods but RPBE": {"on_each_member's_sign": {"agree": 3, "disagree": 0}, "on_each_pair's_order": {"agree": 3, "disagree": 0}}, "all methods": {"on_each_member's_sign": {"agree": 2, "disagree": 1}, "on_each_pair's_order": {"agree": 3, "disagree": 0}}, "r²SCAN+rVV10 against rev-vdW-DF2": {"on_each_member's_sign": {"agree": 3, "disagree": 0}, "on_each_pair's_order": {"agree": 3, "disagree": 0}, "mean_difference": -0.127, "mean_absolute_difference_as_percent_of_the_mean_size": 11.9, "mean_absolute_difference_in_changes_between_members_as_percent_of_their_mean_size": 13.0}, "optB88-vdW against rev-vdW-DF2": {"on_each_member's_sign": {"agree": 3, "disagree": 0}, "on_each_pair's_order": {"agree": 3, "disagree": 0}, "mean_difference": -0.09, "mean_absolute_difference_as_percent_of_the_mean_size": 8.5, "mean_absolute_difference_in_changes_between_members_as_percent_of_their_mean_size": 7.8}, "RPBE against rev-vdW-DF2": {"on_each_member's_sign": {"agree": 2, "disagree": 1}, "on_each_pair's_order": {"agree": 3, "disagree": 0}, "mean_difference": 0.57, "mean_absolute_difference_as_percent_of_the_mean_size": 53.6, "mean_absolute_difference_in_changes_between_members_as_percent_of_their_mean_size": 21.4}}}]}